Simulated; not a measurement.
{"step": "a step that breaks Ga6–O93, In32–O75, In32–O192, Hf151–O207, Hf151–H261 and H261–H262 and forms In32–H261, O67–Hf145 and O233–H262, which the search gave in place of Ga–O + H₂ → Ga–H + H–O", "site": "one of the stack's own Ga–O bonds", "place": "1.6 Å into the amorphous InGa₃Zn₂O₈ from interface 2, amorphous InGa₃Zn₂O₈ over amorphous HfO₂", "stack": "amorphous HfO₂ on amorphous InGa₃Zn₂O₈", "model": "The clean cell has 260 atoms and is 11.0 × 11.0 Å in the plane. It repeats 14 Å of amorphous InGa₃Zn₂O₈ and 12 Å of amorphous HfO₂, with no vacuum. The periodic stack has 14 Å of amorphous InGa₃Zn₂O₈ and 12 Å of amorphous HfO₂, with two abrupt interfaces and no hydrogen. Both glasses were melted and quenched together, with walls to keep their cations from mixing, on the learned potential NEP89, and then annealed on the learned potential PET-MAD, while a restraint kept the layers from polarising along the normal. This one was chosen from 8 that r²SCAN relaxed, by their energies, gaps, built-in fields and odd coordinations. It was quenched as InGaZnO₄, and Ga then replaced half of the In, evenly in depth and on the sites with fewer neighbours. r²SCAN aged it by keeping whichever of 601 local disturbances lowered it, and relaxed its atoms and its period at a fixed area. The glass rearranged on that replacement, with atoms moving by up to 2.3 Å, so a site may have other neighbours than in the InGaZnO₄ stack. It is one model of many possible local structures.", "method": "Plane-wave PAW DFT in our DFT code, with waves that fade out about a cutoff of 510 eV and end at 561, the one k-point (¼, ¼, ¼) and 0.01 eV of Gaussian smearing. A model of springs sketched routes for this step, with its possible partners and the sides from which they meet. A learned potential followed those, and proposed 4 routes. The meta-GGA r²SCAN took a single point at each one's top, and relaxed the ends of each, with all atoms free in a fixed lattice. It ran a climbing-image nudged elastic band of five inner images on 1 of them. The screened hybrid HSE06 then relaxed that route's ends and band again. The values in the double range-separated hybrid HISS are single points on HSE06's structures. The values in r²SCAN+rVV10 and the GGA RPBE are single points on r²SCAN's structures. The periodic images of each stage's fitted dipole are removed by this study's own model of layered dielectrics. Every functional's start, top and end were solved with a search for lower electronic states. This is one step at one site of one model, and another mechanism can be lower. The energies have no vibrations, tunnelling or temperature.", "known_errors": "Against 10 measured activation energies of H₂'s reaction with dangling bonds and of the H's loss, with zero-point terms, HSE06 was 0.35 eV off on average (16% of their size). That missed our marks, but beat predicting no change between like cases. The others' mean misses were: HISS 0.36 eV (17%), r²SCAN 0.39 eV (18%). At the Si and Ge of a channel, its barriers counted from H₂ in the gas were on average 0.33 eV too low (21%), and its energies to free an H atom 0.48 eV too high (18%). Some of the measured barriers count from H₂ dissolved in the oxide, which could move that first error by 0.1 eV (6%) either way. Those are all in Si, SiGe, SiC or SiO₂, and no other material's, passivant's or step's energy was checked. In 162 cases drawn at random, a wider search from another seed found a top over 0.1 eV lower in r²SCAN for 11, by up to 1.05 eV (65% of its barrier). In 124 cases, VASP's r²SCAN barrier on the same structures differed by 0.01 eV on average (0.9%).", "notes": ["The path was begun for the named step, so a more direct one between these ends can be much lower.", "In HSE06 and r²SCAN no part of the molecule ends on the bond's own Ga10.", "In r²SCAN another route's start, with the reactants placed otherwise, lies 0.61 eV under this one's, so the barrier from there is that much higher.", "In r²SCAN another route's end, with the products placed otherwise, lies 0.11 eV under this one's, so the barrier from there is that much higher.", "The two paths differ in whether Hf151–O207 changes, so some of the functionals' spread may come from that."], "conventions": "The reaction energy is the end's less the start's. Each is this route's own local minimum, with the reactants or the products side by side, and their lowest form can lie well under it. Atoms keep their numbers in the clean stack, but for added ones and the site's own H, which follow those, and z runs across the layers. Each near atom is given in one periodic image, so a bond may cross the cell's edge. An IAO charge is an atom's charge in our DFT code's intrinsic atomic orbitals.", "bonds_in_HSE06": {"broken": ["Ga6–O93", "In32–O75", "In32–O192", "Hf151–O207", "Hf151–H261", "H261–H262"], "formed": ["In32–H261", "O67–Hf145", "O233–H262"]}, "barrier_eV": {"HSE06": 1.07, "HISS": 1.07, "r²SCAN": 1.18, "r²SCAN+rVV10": 1.2, "RPBE": 1.31}, "reverse_barrier_eV": {"HSE06": 0.24, "HISS": 0.28, "r²SCAN": 0.16, "r²SCAN+rVV10": 0.16, "RPBE": 0.12}, "reaction_energy_eV": {"HSE06": 0.83, "HISS": 0.79, "r²SCAN": 1.03, "r²SCAN+rVV10": 1.04, "RPBE": 1.18}, "eV over the neutral site alone and H₂ in the gas": {"start": {"HSE06": 0.92, "HISS": 0.83, "r²SCAN": 0.85, "r²SCAN+rVV10": 0.73, "RPBE": 1.38}, "top": {"HSE06": 1.99, "HISS": 1.9, "r²SCAN": 2.03, "r²SCAN+rVV10": 1.93, "RPBE": 2.69}, "end": {"HSE06": 1.75, "HISS": 1.62, "r²SCAN": 1.88, "r²SCAN+rVV10": 1.77, "RPBE": 2.57}}, "agreement_of_the_functionals": {"spread_of_the_barrier": "0.24 eV, or 22% of HSE06's barrier", "all_give_the_reaction_energy_one_sign": true}, "paths": {"HSE06": {"distance_along_it_angstrom": [0.0, 0.94, 2.03, 2.92, 3.94, 4.99, 5.61], "uncorrected_energy_eV": [0.0, 0.06, 0.11, 0.3, 0.67, 1.07, 0.83], "lengths_angstrom": {"Ga6–O93": [2.24, 2.35, 2.42, 2.7, 2.9, 3.0, 3.14], "Ga10–O233": [1.94, 2.0, 2.03, 1.97, 1.94, 2.03, 2.2], "Ga10–H261": [5.71, 5.33, 4.91, 4.63, 4.25, 3.71, 3.8], "In32–O75": [2.34, 2.39, 2.43, 2.78, 3.29, 3.47, 3.52], "In32–O192": [2.38, 2.71, 2.9, 2.88, 2.94, 2.98, 2.97], "In32–H261": [3.11, 2.89, 2.53, 2.32, 2.13, 1.8, 1.69], "O67–Hf145": [2.9, 2.58, 2.53, 2.5, 2.49, 2.5, 2.52], "Hf151–O207": [2.58, 2.67, 2.79, 2.86, 2.87, 2.87, 2.89], "Hf151–H261": [2.23, 2.31, 2.67, 3.0, 3.25, 3.38, 3.53], "O233–H262": [4.36, 3.71, 2.81, 2.45, 2.13, 1.33, 1.0], "H261–H262": [0.76, 0.76, 0.77, 0.79, 0.78, 0.91, 1.33]}}, "r²SCAN": {"distance_along_it_angstrom": [0.0, 1.01, 2.02, 3.04, 4.09, 5.02, 5.59], "uncorrected_energy_eV": [0.0, 0.09, 0.14, 0.42, 0.84, 1.18, 1.03], "lengths_angstrom": {"Ga6–O93": [2.22, 2.24, 2.39, 2.69, 2.88, 2.96, 3.1], "Ga10–O233": [1.94, 1.97, 2.02, 1.96, 1.94, 2.04, 2.17], "Ga10–H261": [5.72, 5.25, 4.9, 4.59, 4.18, 3.68, 3.75], "In32–O75": [2.34, 2.36, 2.44, 2.89, 3.4, 3.51, 3.56], "In32–O192": [2.35, 2.57, 2.88, 2.86, 2.93, 2.96, 2.95], "In32–H261": [3.11, 2.78, 2.51, 2.31, 2.12, 1.8, 1.7], "O67–Hf145": [2.85, 2.62, 2.49, 2.48, 2.47, 2.49, 2.51], "Hf151–H261": [2.23, 2.38, 2.67, 3.01, 3.25, 3.39, 3.54], "O233–H262": [4.37, 3.65, 2.82, 2.4, 2.05, 1.32, 1.02], "H261–H262": [0.75, 0.76, 0.77, 0.79, 0.77, 0.92, 1.29]}}}, "hydrogen's_vibrations_in_r²SCAN": {"moving_atoms_with_all_others_held": ["H261", "H262"], "harmonic_modes_per_cm": {"start": [432, 613, 777, 845, 1024, 4133], "top": ["473i", 653, 1108, 1365, 1703, 2073], "end": [551, 887, 947, 1225, 1925, 2624], "H₂ in the gas": [4437]}, "zero_point_energy_to_add_eV": {"barrier": {"H": -0.057, "D": -0.04}, "top_over_H₂_in_the_gas": {"H": 0.15, "D": 0.11}, "reverse_barrier": {"H": -0.078, "D": -0.055}, "reaction_energy": {"H": 0.021, "D": 0.015}}}, "rates": {"about": "Estimates as (kT/h) exp(−barrier/kT), with any zero-point term above, and with no entropy or tunnelling. They are for atoms that already lie as at that end, so the supply of a reactant isn't in them. A barrier under 0.15 eV has none, nor has a path with no top between its ends, or an end that is held or that lies over a dip. The isotope ratio is from the harmonic partition functions of the modes above. An error of 0.1 eV is a factor of 18 at 125 °C, and of 6 at 400 °C.", "forward at 125 °C": {"log10_per_second": {"HSE06": 0.1, "HISS": 0.1, "r²SCAN": -1.3, "r²SCAN+rVV10": -1.5, "RPBE": -2.9}, "spread_in_decades": 3.0, "rate_over_that_with_D_for_every_moving_H": 2.2}, "forward at 400 °C": {"log10_per_second": {"HSE06": 5.6, "HISS": 5.6, "r²SCAN": 4.7, "r²SCAN+rVV10": 4.6, "RPBE": 3.8}, "spread_in_decades": 1.8, "rate_over_that_with_D_for_every_moving_H": 2.0}, "reverse at 125 °C": {"log10_per_second": {"HSE06": 10.9, "HISS": 10.4}, "spread_in_decades": 0.5, "rate_over_that_with_D_for_every_moving_H": 2.2}, "reverse at 400 °C": {"log10_per_second": {"HSE06": 11.9, "HISS": 11.6}, "spread_in_decades": 0.3, "rate_over_that_with_D_for_every_moving_H": 1.8}}, "electrons_in_HSE06": {"gap of amorphous InGa₃Zn₂O₈, eV": 2.86, "start": {"iao_charges": {"H261": 0.01, "H262": 0.07, "Ga10": 1.08, "O233": -0.77}}, "top": {"iao_charges": {"H261": -0.07, "H262": 0.21, "Ga10": 1.09, "O233": -0.76}}, "end": {"iao_charges": {"H261": -0.15, "H262": 0.34, "Ga10": 1.1, "O233": -0.71}}}, "ends_in_HSE06": {"start": [{"atom": "H261", "bonds_angstrom": {"H262": 0.756, "Hf151": 2.234}, "bond_angles_degrees": [82.1]}, {"atom": "H262", "bonds_angstrom": {"H261": 0.756}}, {"atom": "Ga10", "bonds_angstrom": {"O203": 1.849, "O222": 1.856, "O133": 1.915, "O233": 1.939, "O107": 2.03}}, {"atom": "O233", "bonds_angstrom": {"Ga31": 1.86, "Ga10": 1.939, "Hf152": 2.072}, "bond_angles_degrees": [104.6, 123.8, 126.0]}], "end": [{"atom": "H261", "bonds_angstrom": {"In32": 1.695}}, {"atom": "H262", "bonds_angstrom": {"O233": 1.002}}, {"atom": "Ga10", "bonds_angstrom": {"O203": 1.826, "O222": 1.837, "O133": 1.906, "O107": 1.932, "O233": 2.198}}, {"atom": "O233", "bonds_angstrom": {"H262": 1.002, "Ga31": 1.923, "Hf152": 2.188, "Ga10": 2.198}, "bond_angles_degrees": [89.7, 97.6, 99.7, 104.9, 121.7, 135.7]}]}, "near_atoms_in_HSE06_angstrom": {"start": {"H262": [-1.12, 2.39, -1.96], "H261": [-0.45, 2.27, -1.62], "O233": [0.54, -1.21, -0.17], "In32": [-1.12, 0.43, 0.81], "Ga31": [1.89, 0.04, -0.45], "O192": [-1.34, 0.01, -1.52], "O75": [1.14, 1.05, 0.94], "Hf152": [-0.72, -2.0, -1.61], "Ga10": [0.61, -2.57, 1.22], "O231": [-1.92, -1.57, 1.35], "O207": [2.02, 0.97, -2.01], "O61": [0.96, 3.1, -0.57], "O203": [1.82, -1.49, 2.1], "O111": [0.46, -1.14, -3.01], "O93": [-0.62, 0.29, 2.96], "Ga6": [1.61, 0.31, 2.7], "O107": [-0.63, -3.5, -0.1], "Hf151": [-0.23, 0.79, -3.27], "O70": [-1.51, 2.51, 1.43], "Ga27": [1.56, 2.97, 1.18], "O62": [3.52, -0.87, -0.12], "O125": [-2.71, 3.16, -1.01], "In39": [-1.11, 4.16, 0.16], "O222": [-0.31, -3.52, 2.52], "O133": [1.92, -3.83, 0.61], "O67": [-2.49, -2.6, -2.24], "Ga13": [-2.02, -3.7, 1.53], "O106": [-2.25, 1.36, -3.51], "O100": [0.62, 2.54, -3.82], "Hf150": [1.42, 3.81, -2.34], "In38": [3.56, -2.57, 1.42], "Ga7": [0.96, -4.51, -0.88], "Hf145": [-1.21, -5.03, -3.17]}, "top, those over 0.1 Å from the start": {"H262": [0.0, 0.0, 0.0], "H261": [-0.25, 0.87, 0.04], "O233": [0.67, -1.12, -0.27], "In32": [-1.62, 0.56, 1.17], "Ga31": [2.13, 0.07, -0.47], "O192": [-1.47, -0.11, -1.74], "O75": [1.81, 1.09, 1.01], "O231": [-2.02, -1.53, 1.42], "O207": [2.16, 1.06, -1.97], "O61": [0.74, 2.98, -0.54], "O203": [1.93, -1.46, 2.03], "O93": [-0.99, 0.41, 3.15], "Ga6": [1.97, 0.32, 2.71], "O107": [-0.57, -3.38, -0.08], "Hf151": [-0.35, 0.76, -3.33], "O70": [-1.74, 2.67, 1.59], "O62": [3.68, -0.94, -0.18], "O125": [-2.6, 3.0, -1.09], "O67": [-2.34, -2.88, -2.33], "O106": [-2.33, 1.41, -3.6], "O100": [0.5, 2.54, -3.71], "In38": [3.64, -2.58, 1.32]}, "end, those over 0.1 Å from the start": {"H262": [0.19, -0.32, 0.02], "H261": [-0.23, 0.94, 0.19], "O233": [0.76, -1.07, -0.33], "In32": [-1.59, 0.59, 1.15], "Ga31": [2.24, 0.15, -0.5], "O192": [-1.44, -0.13, -1.73], "O75": [1.9, 1.1, 1.01], "O231": [-2.02, -1.55, 1.45], "O207": [2.2, 1.14, -2.0], "O61": [0.77, 3.0, -0.53], "O203": [1.92, -1.47, 2.0], "O93": [-1.1, 0.44, 3.2], "Ga6": [2.0, 0.32, 2.71], "O107": [-0.51, -3.31, -0.08], "Hf151": [-0.34, 0.76, -3.33], "O70": [-1.84, 2.76, 1.65], "O62": [3.7, -0.97, -0.22], "O125": [-2.58, 2.99, -1.09], "O67": [-2.33, -2.89, -2.33], "O106": [-2.31, 1.4, -3.59], "O100": [0.51, 2.53, -3.72], "Hf150": [1.43, 3.72, -2.28], "In38": [3.66, -2.59, 1.29], "Ga7": [1.06, -4.5, -0.91]}}, "run_times": ["r²SCAN relaxation in our DFT code (260 atoms): 227 s on 16 vCPUs (AMD EPYC).", "r²SCAN single point with a search for lower states in our DFT code, 4 runs (260 to 262 atoms): 184 to 243 s each on 32 vCPUs (AMD EPYC, Intel Xeon).", "sketches of the reaction's routes from a model of springs: 4 s on 2 vCPUs (AMD EPYC).", "searches for saddles and their ends with a learned potential, and not DFT (262 atoms): 65 s on one shared H100.", "r²SCAN single point in our DFT code, 4 runs (262 atoms): 75 to 171 s each on 16 vCPUs (AMD EPYC, Intel Xeon).", "r²SCAN relaxation of a reaction's end in our DFT code, 8 runs (262 atoms): 123 to 430 s each on 16 vCPUs (AMD EPYC, Intel Xeon).", "r²SCAN elastic band in our DFT code (262 atoms): 860 s on 32 vCPUs (Intel Xeon).", "HSE06 relaxation in our DFT code (260 atoms): 405 s on 32 vCPUs (AMD EPYC).", "HSE06 single point with a search for lower states in our DFT code (260 atoms): 1,134 s on 32 vCPUs (AMD EPYC).", "HSE06 relaxation of a reaction's end in our DFT code, 2 runs (262 atoms): 26 to 27 s each on one H200.", "HSE06 elastic band in our DFT code (262 atoms): 168 s on one H200.", "HSE06 single point with a search for lower states in our DFT code, 3 runs (262 atoms): 59 to 63 s each on one H200.", "HISS single point with a search for lower states in our DFT code, 3 runs (262 atoms): 87 to 107 s each on one H200.", "HISS single point with a search for lower states in our DFT code (260 atoms): 1,857 s on 32 vCPUs (Intel Xeon).", "RPBE single point with a search for lower states in our DFT code, 4 runs (260 to 262 atoms): 102 to 204 s each on 32 vCPUs (AMD EPYC, Intel Xeon).", "r²SCAN+rVV10 single point with a search for lower states in our DFT code, 4 runs (260 to 262 atoms): 144 to 247 s each on 32 vCPUs (AMD EPYC, Intel Xeon).", "r²SCAN displacements of hydrogen in our DFT code, 3 runs (262 atoms): 437 to 687 s each on 16 vCPUs (AMD EPYC, Intel Xeon)."]}